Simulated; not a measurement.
{"formula": "Ba3SrMg4F16", "space_group": "Cm", "property": "piezoelectric response", "method": {"name": "r²SCAN, from the Berry phases and stresses of strained cells, the Born charges and the vibrations at Γ, at 0 K", "program": "dft", "known_error": "In our tests of r²SCAN on three crystals like wurtzite, d₃₃ was 2 to 20% from the measured one, and a soft crystal's coefficients, or those whose electrons' and atoms' parts largely cancel, can be much further off."}, "notes": ["The coefficients are the independent ones of one domain, in Voigt's notation, with x along a and y in the plane of a and b. e is for a held strain, and d for a free crystal. Both change sign in the inverted crystal.", "The remaining notes are on the crystal's structure and ground state.", "The gap of a halide in r²SCAN is typically 25 to 35% too narrow, by our tests."], "caution": "Some of these results are doubtful; see the notes after them.", "values": {"largest_longitudinal_e_C_per_m2": 0.63, "largest_longitudinal_d_pC_per_N": 14.2, "largest_shear_d_pC_per_N": 34.7, "size_of_hydrostatic_d_pC_per_N": 4.8, "largest_longitudinal_g_mV_m_per_N": 112, "largest_thickness_coupling_k2_percent": 4.8, "largest_shear_thickness_coupling_k2_percent": null, "largest_clamped_film_e31f_C_per_m2": 1.34, "largest_harvesting_figure_GPa": 11.6, "e_C_per_m2": {"e11": 0.49, "e12": 0.16, "e13": -1.05, "e15": 0.12, "e24": 0.03, "e26": 0.09, "e31": 0.64, "e32": 0.09, "e33": -0.07, "e35": -0.15}, "d_pC_per_N": {"d11": 12.8, "d12": 5.6, "d13": -20.7, "d15": 5.6, "d24": 1.1, "d26": 2.6, "d31": 10.2, "d32": -1.2, "d33": -4.8, "d35": -4.2}, "elastic_constants_GPa": {"C11": 85.3, "C12": 47.2, "C13": 40.7, "C22": 149, "C23": 57.7, "C33": 90.2, "C44": 49.1, "C55": 31.8, "C66": 39.6, "C15": -5.4, "C25": -15.4, "C35": -4.6, "C46": -11.2}}, "structure": {"cell": {"a": 18.437, "b": 4.078, "c": 11.54, "beta": 128.23}, "sites": [["Ba", "2a", 0, 0, 0], ["Ba", "2a", 0.0045, 0, 0.5017], ["Ba", "2a", 0.2978, 0, 0.0508], ["Sr", "2a", 0.3107, 0, 0.5657], ["Mg", "2a", 0.5651, 0, 0.7959], ["Mg", "2a", 0.5645, 0, 0.2948], ["Mg", "2a", 0.7357, 0, 0.2246], ["Mg", "2a", 0.7368, 0, 0.7118], ["F", "2a", 0.0662, 0, 0.2939], ["F", "2a", 0.0724, 0, 0.7984], ["F", "2a", 0.2303, 0, 0.212], ["F", "2a", 0.2334, 0, 0.6995], ["F", "2a", 0.4524, 0, 0.5863], ["F", "2a", 0.4513, 0, 0.0855], ["F", "2a", 0.4791, 0, 0.8396], ["F", "2a", 0.482, 0, 0.3459], ["F", "2a", 0.6193, 0, 0.1908], ["F", "2a", 0.6258, 0, 0.6991], ["F", "2a", 0.6745, 0, 0.0031], ["F", "2a", 0.676, 0, 0.4977], ["F", "2a", 0.8095, 0, 0.4383], ["F", "2a", 0.8153, 0, 0.9257], ["F", "2a", 0.846, 0, 0.2355], ["F", "2a", 0.8474, 0, 0.7217]], "relaxed_in": "r²SCAN", "starting_structure": "a calculated one from the Materials Project"}, "ground_state": {"method": "r²SCAN", "program": "dft", "energy_above_hull_meV_per_atom": 14, "magnetic_order": "none"}, "notes_on_the_results": {"notes": ["The longitudinal e is largest in size along c, which is (x, y, z) = (−0.62, 0.00, 0.79), at +0.63 C/m². Of that, +0.01 comes from the electrons with the atoms held, and +0.62 from the atoms' shifts.", "A plate's most nearly longitudinal thickness vibration has a coupling k² of up to 4.8%, with the plate's normal along (x, y, z) = (−0.59, 0.00, 0.81). Along it, the static permittivity with the cell held is 8.3, and the stiffness against stretching is 105 GPa. A shear thickness vibration's k² is too unsure to count as a result, since a small error in the forces would change it by more than a quarter.", "In a film that its substrate holds in the plane, the transverse coefficient e₃₁,f, which is the charge on its faces for a stretch in the plane, is up to 1.34 C/m² in size, with the film's normal along (x, y, z) = (0.99, 0.00, 0.16). With that normal, e₃₁,f is −1.34 C/m² for a stretch along (x, y, z) = (−0.16, 0.00, 0.99), against −0.18 for one across that. Of the −1.34, −0.02 comes from the electrons with the atoms held, and −1.32 from the atoms' shifts, to which the vibration at 45 cm⁻¹ (64% Ba and 31% F, by kinetic energy) gives −1.04. The harvesting figure e₃₁,f²/ε is up to 11.6 GPa, with the normal along (x, y, z) = (0.99, 0.00, 0.10), where e₃₁,f is 1.33 C/m² in size and the film's relative permittivity is 17.2.", "In size, the largest longitudinal d is 14.2 pC/N, along (x, y, z) = (0.99, 0.00, 0.17). The largest voltage coefficient g of a plate with electrodes on its faces, which is d over the free crystal's permittivity, both along its normal, is 112 mV m/N, along (x, y, z) = (−0.58, 0.00, 0.82). The largest shear coefficient of any cut is 34.7 pC/N in size, with the field along (x, y, z) = (0.74, 0.00, 0.67), and the shear in a plane that contains the field. The hydrostatic coefficient, which is the polarisation that an equal pressure on all sides gives, is 4.8 pC/N in size.", "Those oversensitive figures came out as follows: the shear k² 15.0%."]}, "run_times": {"this_property": ["r²SCAN DFPT Γ-point phonons, permittivity and Born charges with their ground state (24 atoms, 24 k-points, further k-points of its own for the field's response): 56 s on 16 vCPUs (AMD EPYC).", "r²SCAN single point with Berry-phase polarisation, 9 runs (24 atoms, 6×6×6 k-mesh): 23 to 45 s each on 16 vCPUs, summing to 4.9 min.", "Together these used 93 vCPU-minutes."]}}